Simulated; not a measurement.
{"formula": "Cs3Sb2Br3Cl6", "space_group": "P-3m1", "property": "orbital make-up of the electronic states", "method": {"name": "r²SCAN+rVV10, with Löwdin's projections of the states", "program": "our DFT code", "known_error": "In our tests on 61 crystals, our DFT code and VASP agreed within 0.05 eV on a centre and 1 point on a share nine times in ten, but another choice of orbitals often changes a share by 10 to 60% of itself, and typically moves a centre by 0.1 eV, or by 0.3 for an early metal's d and 0.7 for a metal's p."}, "notes": ["Our DFT code projects the states on free atoms' orbitals, made orthogonal by Löwdin's method, and our own script averages over energy, so counts and shares are approximate.", "A shell's centre is the mean energy of the middle 80% of its filled states, over all its element's atoms, and its marks are the means around their 10% and 90% points. Its count includes its share of the bonds, so a formally empty shell has one too.", "Energies are from the valence-band top, and states are counted down to −17 eV. A shell may have gaps between its marks, so its centre is a mean and needn't be a level. Weight in a distant band can pull a mark far out, and the centre too.", "The shares of the highest filled and the lowest empty state are means over any states that are degenerate with them. Those within 0.3 eV can differ, since a flatter band nearby can outweigh that state.", "The rest of the states lies in shells that aren't named, such as most elements' outer s, or in no orbital, as between the atoms. Most metals' empty p shells aren't projected on, so their neighbours' counts and shares take in part of that weight.", "The empty d shell of Cs isn't projected on, so the other atoms' shares take in part of that weight.", "These states are calculated without spin–orbit coupling, which would split Br 4p, Cs 5p and Sb 5p.", "The remaining notes are on the crystal's structure and ground state.", "The gap of a halide in r²SCAN+rVV10 is typically 25 to 35% too narrow, by our tests.", "With spin–orbit coupling a gap in r²SCAN+rVV10 is usually too narrow, so it needn't be nearer the real one than the gap without."], "structure": {"cell": {"a": 7.662, "c": 9.451}, "sites": [["Cs", "1a", 0, 0, 0], ["Cs", "2d", "1/3", "2/3", 0.3359], ["Sb", "2d", "1/3", "2/3", 0.7989], ["Br", "3e", 0.5, 0, 0], ["Cl", "6i", 0.1743, 0.8257, 0.6553]], "relaxed_in": "r²SCAN+rVV10", "starting_structure": "a calculated one, made by putting other elements into a structure from the Materials Project or the Crystallography Open Database and relaxing it with the learned potential PET-OMat"}, "values": {"filled_shells": {"Cs 5p": {"electrons_per_atom": 6.0, "centre_eV": -7.88, "lower_mark_eV": -8.0, "upper_mark_eV": -7.8}, "Sb 5s": {"electrons_per_atom": 1.9, "centre_eV": -7.92, "lower_mark_eV": -13.3, "upper_mark_eV": -0.7}, "Sb 5p": {"electrons_per_atom": 2.1, "centre_eV": null, "lower_mark_eV": null, "upper_mark_eV": -3.3}, "Br 4p": {"electrons_per_atom": 5.5, "centre_eV": -2.48, "lower_mark_eV": -4.5, "upper_mark_eV": -1.4}, "Cl 3p": {"electrons_per_atom": 5.5, "centre_eV": -3.06, "lower_mark_eV": -4.8, "upper_mark_eV": -2.1}}, "shares_within_0.3_eV_of_the_valence_band_top_percent": {"Cl 3p": 39, "Br 4p": 30, "Sb 5s": 28, "Sb 5p": 2, "the rest": 2}, "shares_within_0.3_eV_of_the_conduction_band_bottom_percent": {"Sb 5p": 65, "Cl 3p": 22, "Br 4p": 1, "Sb 5s": 1, "the rest": 11}, "shares_of_the_highest_filled_state_percent": {"Cl 3p": 41, "Sb 5s": 29, "Br 4p": 29, "the rest": 1}, "shares_of_the_lowest_empty_state_percent": {"Sb 5p": 67, "Cl 3p": 21, "the rest": 11}}, "ground_state": {"method": "r²SCAN+rVV10", "program": "our DFT code", "energy_above_hull_meV_per_atom": 13, "magnetic_order": "none"}, "notes_on_the_results": {"notes": ["Part of Sb 5p lies far down, among the s bands, which pull its lower mark down to −15.3 eV, and can pull its centre too, which comes out at −5.88 eV, so neither is given as a value.", "The highest energy at which Cs 5p holds most of the states is −7.75 eV, and the next band begins 2.45 eV above that."]}, "run_times": {"this_property": ["Our DFT code, r²SCAN+rVV10 single point with density of states (14 atoms, 48 k-points, 486-point k-mesh for the density of states): 13 s on 16 vCPUs (AMD EPYC)."]}}